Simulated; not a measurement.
{"formula": "FeHfF6", "space_group": "Immm", "property": "magnetic ground state among collinear orders", "method": {"name": "r²SCAN+U (U = 2.5 eV on Fe)", "program": "dft", "known_error": "On oxides and halides with a U in our tests, it told rightly whether a magnet has a net moment or is an antiferromagnet in 158 of 184, missed measured ordered moments by 0.3 μB on average, and gave an order to 10 of 11 that really have none."}, "notes": ["The moments are spins alone, and a site's is that within a sphere whose radius is about 0.4 of its atom's shortest bond.", "The values with spin–orbit coupling rest on a further run, with no atom moved and the spins started along c. All the others leave it out.", "In our tests on five chlorides and bromides, the gap in r²SCAN with a U was up to 1.5 eV too narrow. We have tested no fluoride, whose gap may be several eV too narrow.", "With a U, an order of the d orbitals can distort a crystal far more than it really does."], "caution": "Some of these results are doubtful; see the notes after them.", "structure": {"cell": {"a": 5.663, "b": 5.811, "c": 8.168}, "sites": [["Fe", "2a", 0, 0, 0], ["Hf", "2c", 0.5, 0.5, 0], ["F", "4i", 0, 0, 0.2558], ["F", "8n", 0.2501, 0.2562, 0]], "relaxed_in": "r²SCAN+U (U = 2.5 eV on Fe)", "starting_structure": "a calculated one from the Materials Cloud three-dimensional crystals database, as copied in the data set Massive Atomic Diversity"}, "values": {"magnetic_order": "antiferromagnetic", "kind_of_order_is_decided_in_this_method": true, "net_moment_μB_per_formula_unit": 0.0, "site_moments_μB": {"Fe": [3.51, -3.51]}, "with_spin_orbit": {"sizes_of_spin_moments_μB": {"Fe": 3.51}}, "without_it_on_the_same_k_points": {"sizes_of_spin_moments_μB": {"Fe": 3.51}}, "list_of_orders": [{"order": "the ground state's order (spins opposed in all of the Fe–Fe pairs at 5.66 Å, half at 5.76 Å and none at 5.81 Å)", "energy_meV_per_magnetic_atom": -0.9}, {"order": "spins opposed in none of the Fe–Fe pairs at 5.66 Å, half at 5.76 Å and all at 5.81 Å", "energy_meV_per_magnetic_atom": -0.9}, {"order": "parallel spins", "energy_meV_per_magnetic_atom": 0}, {"order": "spins opposed in none of the Fe–Fe pairs at 5.66 Å, all at 5.76 Å and none at 5.81 Å", "energy_meV_per_magnetic_atom": 0.1}]}, "ground_state": {"method": "r²SCAN+U", "program": "dft", "energy_above_hull_meV_per_atom": 17}, "notes_on_the_results": {"notes": ["By their coarse meshes of k-points, the list's energies can be several meV off.", "The crystal's relaxation began in space group Fm-3m with 8 atoms in the primitive cell, and didn't keep that symmetry.", "Spins are opposed in all of the Fe–Fe pairs at 5.66 Å and in half at 5.76 Å. The spins form alternating (1 0 −1) layers, 4.7 Å apart. In the usual cubic axes of the undistorted crystal, they are (111) layers.", "This is the lowest state found from six collinear starts. The list's distances and energies, per Fe, are from rougher runs with fewer k-points, on the structure relaxed from parallel spins. With the full k-points, and relaxed only where that promised a gain, this state lies 1.0 meV per Fe below parallel spins. The list leaves out further states, from +0.1 up.", "The electrons with a U may settle in several states, and this is the lowest that a search found in this cell. The orbitals with a U have less symmetry than the starting structure, and the atoms were free to follow. A run that starts from free atoms' orbitals, with high parallel spins, ends instead in a metal. Before DFT's relaxation, which may have begun from a structure that a learned potential had relaxed, that lies 145 meV per atom above the lowest state that a search of the orbitals finds."]}}